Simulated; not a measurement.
{"material": "amorphous P₂Ti₂O₉ on GaN", "family": "amorphous insulators on GaN and silicon carbide", "design": {"channel": "GaN", "host": "Ti", "guest": "P", "share": 0.5, "nitrogen": 0}, "what": "one periodic stack of amorphous P₂Ti₂O₉ and GaN(0001), with two interfaces", "formula": "Ga120Ti18H18N120O90P18", "method": "Quenched from the melt with the learned potential PET-MAD, and partly relaxed in r²SCAN with the channel's inner planes held. The barriers use this stack's line-up, HSE06 edges for the channel, and dielectric-dependent PBE0 edges for the vibrating glass. The channel is two mirrored halves, whose backs are capped with hydrogen and face each other across a gap.", "check_against_measurements": {"summary": "Barriers for holes were compared with 18 photoemission values from three groups, mostly of simple oxides on GaN. A change of insulator within one group's values was 0.63 eV off, against 1.03 eV for predicting no change, but among the metal oxides alone it was hardly better than predicting no change. Barriers for electrons failed the same check (1.6 eV off, no better than no change), and oxynitrides, the interface's own dipole and the other properties are unchecked.", "properties": {"barrier for holes": {"bar": "missed, with an error in a change of 0.63 eV, where 0.5 was allowed and predicting no change gives 1.03", "least_change_taken_as_resolved": "0.65 eV"}}, "failed": {"barrier for electrons": "an error in a change of 1.63 eV, against a bar of 0.50 and 1.60 for predicting no change"}}, "known_limit": "Against 12 measured cases on GaN and SiC, ten of this method's conduction edges were within about 0.8 eV, as often high as low. MgO's was about 3 eV too low, and that of an oxide of Al and Ti 1.5 eV too high. So a change in the barrier for electrons between insulators was no better than predicting none.", "caveats": ["By our own rule, a cell is partly crystallised if its cations' strongest Bragg peak is over half a perfect crystal's. Glassy ones have 0.15 to 0.4 of it, and some lie between.", "The hybrid's gaps of these glasses can miss those of real films by about 2 eV either way. Silica's is 9.9 eV against a measured 8.9 (Afanas'ev and Stesmans, 2000), and MgO's barriers on GaN are 2.3 eV for holes and 0.1 for electrons, against a measured 1.2 and 2.8 (Supardan and colleagues, 2019)."], "against_photoemission": "This very pair wasn't compared. In the check's TiO₂ on GaN, the insulator's conduction edge over the channel's valence edge is 0.53 eV above one group's measured value, and the barrier for holes is 0.34 eV above one group's measured value. This design may miss by another amount.", "quench_ps": 13.8, "partly_crystallised": false, "strongest_bragg_peak_of_the_cations": 0.229, "barriers_ev": {"electrons": 0.619, "holes": 2.264}, "r2scan_gap_at_one_k_point_ev": 1.015, "largest_force_left_ev_angstrom": 0.105, "structure_from_learned_potential": {"lattice_angstrom": [[9.567, 5.524, 0.0], [-9.567, 5.524, 0.0], [0.0, 0.0, 47.886]], "sites_fractional": [["Ga", 0.0017, 0.5056, 0.5845], ["Ga", 0.1706, 0.832, 0.5875], ["Ga", 0.9998, 0.0015, 0.585], ["Ga", 0.1679, 0.3382, 0.5839], ["Ga", 0.3351, 0.6688, 0.582], ["Ga", 0.3349, 0.1679, 0.5866], ["Ga", 0.5036, 0.5057, 0.5866], ["Ga", 0.6654, 0.8346, 0.5852], ["Ga", 0.5009, 0.0013, 0.5824], ["Ga", 0.6714, 0.3358, 0.586], ["Ga", 0.829, 0.6626, 0.588], ["Ga", 0.835, 0.1689, 0.5879], ["N", 0.1699, 0.6703, 0.571], ["N", 0.3316, 0.002, 0.5725], ["N", 0.1697, 0.1699, 0.573], ["N", 0.3363, 0.5016, 0.5706], ["N", 0.5016, 0.8347, 0.5706], ["N", 0.5016, 0.3354, 0.5742], ["N", 0.6683, 0.67, 0.5723], ["N", 0.8325, 0.0026, 0.5728], ["N", 0.6699, 0.169, 0.5728], ["N", 0.833, 0.5015, 0.5715], ["N", 0.0003, 0.8313, 0.5745], ["N", 0.9983, 0.3351, 0.5728], ["Ga", 0.1668, 0.6675, 0.531], ["Ga", 0.332, 0.9999, 0.5317], ["Ga", 0.1676, 0.1672, 0.5318], ["Ga", 0.3342, 0.5001, 0.5308], ["Ga", 0.5007, 0.8331, 0.5306], ["Ga", 0.5004, 0.3339, 0.5325], ["Ga", 0.6671, 0.6668, 0.532], ["Ga", 0.8327, 0.0005, 0.532], ["Ga", 0.6683, 0.1679, 0.5318], ["Ga", 0.833, 0.5006, 0.5316], ["Ga", 0.9997, 0.8319, 0.5327], ["Ga", 0.9991, 0.3334, 0.5319], ["N", 0.0, 0.5, 0.5183], ["N", 0.1667, 0.8333, 0.5183], ["N", 0.0, 0.0, 0.5183], ["N", 0.1667, 0.3333, 0.5183], ["N", 0.3333, 0.6667, 0.5183], ["N", 0.3333, 0.1667, 0.5183], ["N", 0.5, 0.5, 0.5183], ["N", 0.6667, 0.8333, 0.5183], ["N", 0.5, 0.0, 0.5183], ["N", 0.6667, 0.3333, 0.5183], ["N", 0.8333, 0.6667, 0.5183], ["N", 0.8333, 0.1667, 0.5183], ["Ga", 0.0, 0.5, 0.4775], ["Ga", 0.1667, 0.8333, 0.4775], ["Ga", 0.0, 0.0, 0.4775], ["Ga", 0.1667, 0.3333, 0.4775], ["Ga", 0.3333, 0.6667, 0.4775], ["Ga", 0.3333, 0.1667, 0.4775], ["Ga", 0.5, 0.5, 0.4775], ["Ga", 0.6667, 0.8333, 0.4775], ["Ga", 0.5, 0.0, 0.4775], ["Ga", 0.6667, 0.3333, 0.4775], ["Ga", 0.8333, 0.6667, 0.4775], ["Ga", 0.8333, 0.1667, 0.4775], ["N", 0.1667, 0.6667, 0.4641], ["N", 0.3333, 1.0, 0.4641], ["N", 0.1667, 0.1667, 0.4641], ["N", 0.3333, 0.5, 0.4641], ["N", 0.5, 0.8333, 0.4641], ["N", 0.5, 0.3333, 0.4641], ["N", 0.6667, 0.6667, 0.4641], ["N", 0.8333, 1.0, 0.4641], ["N", 0.6667, 0.1667, 0.4641], ["N", 0.8333, 0.5, 0.4641], ["N", 0.0, 0.8333, 0.4641], ["N", 1.0, 0.3333, 0.4641], ["Ga", 0.1667, 0.6667, 0.4232], ["Ga", 0.3333, 1.0, 0.4232], ["Ga", 0.1667, 0.1667, 0.4232], ["Ga", 0.3333, 0.5, 0.4232], ["Ga", 0.5, 0.8333, 0.4232], ["Ga", 0.5, 0.3333, 0.4232], ["Ga", 0.6667, 0.6667, 0.4232], ["Ga", 0.8333, 1.0, 0.4232], ["Ga", 0.6667, 0.1667, 0.4232], ["Ga", 0.8333, 0.5, 0.4232], ["Ga", 0.0, 0.8333, 0.4232], ["Ga", 1.0, 0.3333, 0.4232], ["N", 0.0, 0.5, 0.4099], ["N", 0.1667, 0.8333, 0.4099], ["N", 0.0, 0.0, 0.4099], ["N", 0.1667, 0.3333, 0.4099], ["N", 0.3333, 0.6667, 0.4099], ["N", 0.3333, 0.1667, 0.4099], ["N", 0.5, 0.5, 0.4099], ["N", 0.6667, 0.8333, 0.4099], ["N", 0.5, 0.0, 0.4099], ["N", 0.6667, 0.3333, 0.4099], ["N", 0.8333, 0.6667, 0.4099], ["N", 0.8333, 0.1667, 0.4099], ["Ga", 0.0, 0.5, 0.369], ["Ga", 0.1667, 0.8333, 0.369], ["Ga", 0.0, 0.0, 0.369], ["Ga", 0.1667, 0.3333, 0.369], ["Ga", 0.3333, 0.6667, 0.369], ["Ga", 0.3333, 0.1667, 0.369], ["Ga", 0.5, 0.5, 0.369], ["Ga", 0.6667, 0.8333, 0.369], ["Ga", 0.5, 0.0, 0.369], ["Ga", 0.6667, 0.3333, 0.369], ["Ga", 0.8333, 0.6667, 0.369], ["Ga", 0.8333, 0.1667, 0.369], ["N", 0.1667, 0.6667, 0.3556], ["N", 0.3333, 1.0, 0.3556], ["N", 0.1667, 0.1667, 0.3556], ["N", 0.3333, 0.5, 0.3556], ["N", 0.5, 0.8333, 0.3556], ["N", 0.5, 0.3333, 0.3556], ["N", 0.6667, 0.6667, 0.3556], ["N", 0.8333, 1.0, 0.3556], ["N", 0.6667, 0.1667, 0.3556], ["N", 0.8333, 0.5, 0.3556], ["N", 0.0, 0.8333, 0.3556], ["N", 1.0, 0.3333, 0.3556], ["H", 0.3333, 1.0, 0.3343], ["H", 0.1667, 0.1667, 0.3343], ["H", 0.3333, 0.5, 0.3343], ["H", 0.5, 0.8333, 0.3343], ["H", 0.6667, 0.6667, 0.3343], ["H", 0.6667, 0.1667, 0.3343], ["H", 0.8333, 0.5, 0.3343], ["H", 0.0, 0.8333, 0.3343], ["H", 1.0, 0.3333, 0.3343], ["Ga", 0.0063, 0.5167, 0.9998], ["Ga", 0.151, 0.8088, 0.0], ["Ga", 0.9935, 0.9924, 0.9984], ["Ga", 0.1662, 0.3329, 0.0004], ["Ga", 0.3368, 0.6604, 0.0018], ["Ga", 0.336, 0.1615, 0.9991], ["Ga", 0.501, 0.4986, 0.0015], ["Ga", 0.6678, 0.8283, 0.9991], ["Ga", 0.4986, 0.9929, 0.9997], ["Ga", 0.6632, 0.3322, 0.0024], ["Ga", 0.8495, 0.6613, 0.9959], ["Ga", 0.8254, 0.1677, 0.9981], ["N", 0.1786, 0.6638, 0.0163], ["N", 0.3253, 0.9869, 0.0111], ["N", 0.1644, 0.1608, 0.0106], ["N", 0.3326, 0.4937, 0.0155], ["N", 0.5032, 0.8288, 0.0132], ["N", 0.4942, 0.3287, 0.0145], ["N", 0.6715, 0.6636, 0.0126], ["N", 0.8323, 0.0031, 0.0119], ["N", 0.6597, 0.1632, 0.0139], ["N", 0.8299, 0.4941, 0.014], ["N", 0.9982, 0.8339, 0.0137], ["N", 0.9967, 0.3362, 0.0106], ["Ga", 0.1682, 0.6664, 0.0554], ["Ga", 0.3318, 0.9974, 0.0531], ["Ga", 0.1663, 0.1653, 0.0531], ["Ga", 0.3335, 0.4996, 0.055], ["Ga", 0.5007, 0.8324, 0.054], ["Ga", 0.499, 0.3331, 0.0547], ["Ga", 0.6683, 0.6665, 0.0531], ["Ga", 0.8332, 0.0004, 0.0532], ["Ga", 0.666, 0.1662, 0.0543], ["Ga", 0.8332, 0.5007, 0.0541], ["Ga", 0.9989, 0.8329, 0.0538], ["Ga", 0.9992, 0.3343, 0.0529], ["N", 0.0, 0.5, 0.0676], ["N", 0.1667, 0.8333, 0.0676], ["N", 0.0, 0.0, 0.0676], ["N", 0.1667, 0.3333, 0.0676], ["N", 0.3333, 0.6667, 0.0676], ["N", 0.3333, 0.1667, 0.0676], ["N", 0.5, 0.5, 0.0676], ["N", 0.6667, 0.8333, 0.0676], ["N", 0.5, 0.0, 0.0676], ["N", 0.6667, 0.3333, 0.0676], ["N", 0.8333, 0.6667, 0.0676], ["N", 0.8333, 0.1667, 0.0676], ["Ga", 0.0, 0.5, 0.1085], ["Ga", 0.1667, 0.8333, 0.1085], ["Ga", 0.0, 0.0, 0.1085], ["Ga", 0.1667, 0.3333, 0.1085], ["Ga", 0.3333, 0.6667, 0.1085], ["Ga", 0.3333, 0.1667, 0.1085], ["Ga", 0.5, 0.5, 0.1085], ["Ga", 0.6667, 0.8333, 0.1085], ["Ga", 0.5, 0.0, 0.1085], ["Ga", 0.6667, 0.3333, 0.1085], ["Ga", 0.8333, 0.6667, 0.1085], ["Ga", 0.8333, 0.1667, 0.1085], ["N", 0.1667, 0.6667, 0.1218], ["N", 0.3333, 1.0, 0.1218], ["N", 0.1667, 0.1667, 0.1218], ["N", 0.3333, 0.5, 0.1218], ["N", 0.5, 0.8333, 0.1218], ["N", 0.5, 0.3333, 0.1218], ["N", 0.6667, 0.6667, 0.1218], ["N", 0.8333, 1.0, 0.1218], ["N", 0.6667, 0.1667, 0.1218], ["N", 0.8333, 0.5, 0.1218], ["N", 0.0, 0.8333, 0.1218], ["N", 1.0, 0.3333, 0.1218], ["Ga", 0.1667, 0.6667, 0.1627], ["Ga", 0.3333, 1.0, 0.1627], ["Ga", 0.1667, 0.1667, 0.1627], ["Ga", 0.3333, 0.5, 0.1627], ["Ga", 0.5, 0.8333, 0.1627], ["Ga", 0.5, 0.3333, 0.1627], ["Ga", 0.6667, 0.6667, 0.1627], ["Ga", 0.8333, 1.0, 0.1627], ["Ga", 0.6667, 0.1667, 0.1627], ["Ga", 0.8333, 0.5, 0.1627], ["Ga", 0.0, 0.8333, 0.1627], ["Ga", 1.0, 0.3333, 0.1627], ["N", 0.0, 0.5, 0.1761], ["N", 0.1667, 0.8333, 0.1761], ["N", 0.0, 0.0, 0.1761], ["N", 0.1667, 0.3333, 0.1761], ["N", 0.3333, 0.6667, 0.1761], ["N", 0.3333, 0.1667, 0.1761], ["N", 0.5, 0.5, 0.1761], ["N", 0.6667, 0.8333, 0.1761], ["N", 0.5, 0.0, 0.1761], ["N", 0.6667, 0.3333, 0.1761], ["N", 0.8333, 0.6667, 0.1761], ["N", 0.8333, 0.1667, 0.1761], ["Ga", 0.0, 0.5, 0.2169], ["Ga", 0.1667, 0.8333, 0.2169], ["Ga", 0.0, 0.0, 0.2169], ["Ga", 0.1667, 0.3333, 0.2169], ["Ga", 0.3333, 0.6667, 0.2169], ["Ga", 0.3333, 0.1667, 0.2169], ["Ga", 0.5, 0.5, 0.2169], ["Ga", 0.6667, 0.8333, 0.2169], ["Ga", 0.5, 0.0, 0.2169], ["Ga", 0.6667, 0.3333, 0.2169], ["Ga", 0.8333, 0.6667, 0.2169], ["Ga", 0.8333, 0.1667, 0.2169], ["N", 0.1667, 0.6667, 0.2303], ["N", 0.3333, 1.0, 0.2303], ["N", 0.1667, 0.1667, 0.2303], ["N", 0.3333, 0.5, 0.2303], ["N", 0.5, 0.8333, 0.2303], ["N", 0.5, 0.3333, 0.2303], ["N", 0.6667, 0.6667, 0.2303], ["N", 0.8333, 1.0, 0.2303], ["N", 0.6667, 0.1667, 0.2303], ["N", 0.8333, 0.5, 0.2303], ["N", 0.0, 0.8333, 0.2303], ["N", 1.0, 0.3333, 0.2303], ["H", 0.3333, 1.0, 0.2516], ["H", 0.1667, 0.1667, 0.2516], ["H", 0.3333, 0.5, 0.2516], ["H", 0.5, 0.8333, 0.2516], ["H", 0.6667, 0.6667, 0.2516], ["H", 0.6667, 0.1667, 0.2516], ["H", 0.8333, 0.5, 0.2516], ["H", 0.0, 0.8333, 0.2516], ["H", 1.0, 0.3333, 0.2516], ["O", 0.1321, 0.0851, 0.727], ["O", 0.0059, 0.5704, 0.6195], ["O", 0.2693, 0.3018, 0.8816], ["O", 0.6345, 0.9722, 0.8386], ["Ti", 0.0286, 0.6863, 0.6473], ["P", 0.6792, 0.1651, 0.7136], ["O", 0.0037, 0.9128, 0.7641], ["O", 0.4214, 0.2921, 0.8079], ["Ti", 0.9633, 0.9407, 0.6523], ["O", 0.0145, 0.6656, 0.8362], ["O", 0.381, 0.0228, 0.6649], ["Ti", 0.874, 0.1763, 0.6623], ["O", 0.7225, 0.8299, 0.8721], ["O", 0.2649, 0.6388, 0.8362], ["O", 0.6311, 0.6903, 0.6692], ["O", 0.9913, 0.3674, 0.6728], ["Ti", 0.2985, 0.6215, 0.751], ["P", 0.7189, 0.4648, 0.6412], ["P", 0.2595, 0.5267, 0.817], ["Ti", 0.8248, 0.622, 0.8338], ["O", 0.2112, 0.625, 0.7185], ["O", 0.1938, 0.3618, 0.9623], ["O", 0.5061, 0.4074, 0.8645], ["O", 0.3955, 0.1656, 0.9619], ["O", 0.7872, 0.215, 0.7351], ["O", 0.8755, 0.6495, 0.7914], ["O", 0.6393, 0.8064, 0.6227], ["O", 0.5317, 0.9773, 0.9626], ["Ti", 0.7809, 0.9093, 0.8355], ["P", 0.4148, 0.9512, 0.7416], ["O", 0.0948, 0.4346, 0.8083], ["O", 0.5451, 0.0162, 0.7216], ["O", 0.3319, 0.6547, 0.6218], ["O", 0.9549, 0.9409, 0.9597], ["O", 0.0135, 0.1357, 0.6763], ["O", 0.0157, 0.6947, 0.7375], ["O", 0.5165, 0.8396, 0.6636], ["P", 0.1049, 0.0665, 0.7588], ["O", 0.497, 0.4778, 0.7703], ["O", 0.1226, 0.4519, 0.7572], ["O", 0.1772, 0.3565, 0.7062], ["O", 0.7591, 0.9286, 0.796], ["O", 0.4245, 0.5781, 0.734], ["O", 0.4907, 0.9703, 0.6199], ["P", 0.3169, 0.5132, 0.6326], ["O", 0.5018, 0.3354, 0.9224], ["Ti", 0.3448, 0.3016, 0.8494], ["P", 0.4831, 0.4807, 0.7382], ["P", 0.6386, 0.8121, 0.6551], ["O", 0.4591, 0.4959, 0.9638], ["O", 0.8461, 0.1807, 0.6266], ["O", 0.3119, 0.1016, 0.8426], ["O", 0.567, 0.1497, 0.8166], ["O", 0.7976, 0.6753, 0.9593], ["Ti", 0.1276, 0.7555, 0.7075], ["O", 0.3957, 0.9156, 0.8182], ["O", 0.3464, 0.1642, 0.6265], ["O", 0.8457, 0.5341, 0.6601], ["O", 0.6791, 0.0148, 0.9181], ["Ti", 0.1552, 0.4946, 0.6866], ["O", 0.9399, 0.0746, 0.8313], ["O", 0.3329, 0.4918, 0.9209], ["O", 0.2892, 0.919, 0.7232], ["O", 0.3903, 0.3342, 0.7255], ["P", 0.054, 0.4878, 0.7808], ["O", 0.6967, 0.3346, 0.6249], ["O", 0.4053, 0.8175, 0.7529], ["P", 0.3305, 0.0226, 0.8692], ["O", 0.7105, 0.5611, 0.6189], ["P", 0.7314, 0.7218, 0.8903], ["Ti", 0.438, 0.4254, 0.9005], ["O", 0.0235, 0.6623, 0.9759], ["O", 0.2934, 0.4256, 0.8306], ["O", 0.6476, 0.3644, 0.9646], ["O", 0.1798, 0.389, 0.6215], ["O", 0.32, 0.0782, 0.8958], ["O", 0.5892, 0.1745, 0.9307], ["O", 0.4401, 0.4972, 0.6235], ["Ti", 0.1916, 0.763, 0.8303], ["O", 0.7845, 0.4249, 0.831], ["O", 0.4352, 0.0493, 0.7655], ["O", 0.0003, 0.0398, 0.6222], ["O", 0.3408, 0.5892, 0.7901], ["O", 0.783, 0.1744, 0.9607], ["O", 0.7156, 0.1421, 0.6839], ["Ti", 0.3415, 0.0615, 0.7996], ["O", 0.324, 0.6266, 0.9631], ["O", 0.231, 0.8661, 0.863], ["O", 0.8238, 0.8106, 0.9165], ["O", 0.6325, 0.3608, 0.7794], ["P", 0.5507, 0.4173, 0.795], ["O", 0.1598, 0.035, 0.6637], ["Ti", 0.5395, 0.3631, 0.6973], ["O", 0.6094, 0.2589, 0.7095], ["P", 0.5312, 0.0179, 0.8343], ["O", 0.7867, 0.948, 0.6617], ["O", 0.1361, 0.6513, 0.7833], ["O", 0.8204, 0.2029, 0.8018], ["P", 0.3144, 0.1093, 0.6562], ["O", 0.1798, 0.8905, 0.8011], ["O", 0.9432, 0.7897, 0.6334], ["P", 0.8161, 0.8147, 0.9497], ["Ti", 0.022, 0.7538, 0.7738], ["O", 0.1626, 0.6693, 0.6717], ["O", 0.0312, 0.7931, 0.6838], ["O", 0.0425, 0.1557, 0.768], ["P", 0.6519, 0.0756, 0.9426], ["O", 0.902, 0.4309, 0.7773], ["O", 0.8463, 0.7929, 0.8291], ["O", 0.6179, 0.5256, 0.7215], ["O", 0.6273, 0.5362, 0.8148], ["P", 0.5307, 0.2589, 0.9458], ["Ti", 0.7468, 0.3155, 0.8029], ["Ti", 0.8975, 0.0999, 0.7957], ["O", 0.5941, 0.4148, 0.6618], ["P", 0.3274, 0.4963, 0.9526], ["O", 0.2433, 0.1146, 0.7745], ["Ti", 0.173, 0.2028, 0.6968], ["Ti", 0.3788, 0.8662, 0.6451], ["O", 0.3587, 0.2329, 0.6783], ["O", 0.7975, 0.649, 0.8741], ["O", 0.4845, 0.0435, 0.8639], ["O", 0.208, 0.8303, 0.6258], ["O", 0.3057, 0.516, 0.6643], ["O", 0.6932, 0.8307, 0.9599], ["O", 0.589, 0.6144, 0.9014]]}, "structure_after_r2scan": {"lattice_angstrom": [[9.567, 5.524, 0.0], [-9.567, 5.524, 0.0], [0.0, 0.0, 47.886]], "sites_fractional": [["Ga", 0.0025, 0.506, 0.5851], ["Ga", 0.1714, 0.8324, 0.5877], ["Ga", 0.0004, 0.002, 0.5847], ["Ga", 0.1682, 0.3374, 0.5841], ["Ga", 0.3357, 0.6682, 0.5826], ["Ga", 0.3346, 0.1671, 0.587], ["Ga", 0.5033, 0.5044, 0.5861], ["Ga", 0.6661, 0.8351, 0.5855], ["Ga", 0.5009, 0.0004, 0.583], ["Ga", 0.6716, 0.3353, 0.5862], ["Ga", 0.8283, 0.6617, 0.5872], ["Ga", 0.8362, 0.1692, 0.5882], ["N", 0.1708, 0.6703, 0.5714], ["N", 0.3324, 0.0022, 0.5726], ["N", 0.1707, 0.17, 0.5728], ["N", 0.3363, 0.5015, 0.5706], ["N", 0.5019, 0.834, 0.571], ["N", 0.5018, 0.3345, 0.5743], ["N", 0.6676, 0.6701, 0.5723], ["N", 0.8329, 0.003, 0.5728], ["N", 0.6703, 0.1686, 0.5731], ["N", 0.8337, 0.5008, 0.5716], ["N", 0.0004, 0.8313, 0.5747], ["N", 0.9993, 0.3356, 0.5731], ["Ga", 0.1669, 0.6674, 0.5312], ["Ga", 0.3323, 0.0, 0.5318], ["Ga", 0.1679, 0.1674, 0.5317], ["Ga", 0.3341, 0.5002, 0.5308], ["Ga", 0.5006, 0.8331, 0.5308], ["Ga", 0.5003, 0.3336, 0.5325], ["Ga", 0.6668, 0.6671, 0.5318], ["Ga", 0.8326, 0.0007, 0.532], ["Ga", 0.6683, 0.1677, 0.532], ["Ga", 0.8333, 0.5004, 0.5316], ["Ga", 0.9998, 0.8321, 0.5326], ["Ga", 0.9992, 0.3335, 0.532], ["N", 0.0, 0.5, 0.5183], ["N", 0.1667, 0.8333, 0.5183], ["N", 0.0, 0.0, 0.5183], ["N", 0.1667, 0.3333, 0.5183], ["N", 0.3333, 0.6667, 0.5183], ["N", 0.3333, 0.1667, 0.5183], ["N", 0.5, 0.5, 0.5183], ["N", 0.6667, 0.8333, 0.5183], ["N", 0.5, 0.0, 0.5183], ["N", 0.6667, 0.3333, 0.5183], ["N", 0.8333, 0.6667, 0.5183], ["N", 0.8333, 0.1667, 0.5183], ["Ga", 0.0, 0.5, 0.4775], ["Ga", 0.1667, 0.8333, 0.4775], ["Ga", 0.0, 0.0, 0.4775], ["Ga", 0.1667, 0.3333, 0.4775], ["Ga", 0.3333, 0.6667, 0.4775], ["Ga", 0.3333, 0.1667, 0.4775], ["Ga", 0.5, 0.5, 0.4775], ["Ga", 0.6667, 0.8333, 0.4775], ["Ga", 0.5, 0.0, 0.4775], ["Ga", 0.6667, 0.3333, 0.4775], ["Ga", 0.8333, 0.6667, 0.4775], ["Ga", 0.8333, 0.1667, 0.4775], ["N", 0.1667, 0.6667, 0.4641], ["N", 0.3333, 1.0, 0.4641], ["N", 0.1667, 0.1667, 0.4641], ["N", 0.3333, 0.5, 0.4641], ["N", 0.5, 0.8333, 0.4641], ["N", 0.5, 0.3333, 0.4641], ["N", 0.6667, 0.6667, 0.4641], ["N", 0.8333, 1.0, 0.4641], ["N", 0.6667, 0.1667, 0.4641], ["N", 0.8333, 0.5, 0.4641], ["N", 0.0, 0.8333, 0.4641], ["N", 1.0, 0.3333, 0.4641], ["Ga", 0.1667, 0.6667, 0.4232], ["Ga", 0.3333, 1.0, 0.4232], ["Ga", 0.1667, 0.1667, 0.4232], ["Ga", 0.3333, 0.5, 0.4232], ["Ga", 0.5, 0.8333, 0.4232], ["Ga", 0.5, 0.3333, 0.4232], ["Ga", 0.6667, 0.6667, 0.4232], ["Ga", 0.8333, 1.0, 0.4232], ["Ga", 0.6667, 0.1667, 0.4232], ["Ga", 0.8333, 0.5, 0.4232], ["Ga", 0.0, 0.8333, 0.4232], ["Ga", 1.0, 0.3333, 0.4232], ["N", 0.0, 0.5, 0.4099], ["N", 0.1667, 0.8333, 0.4099], ["N", 0.0, 0.0, 0.4099], ["N", 0.1667, 0.3333, 0.4099], ["N", 0.3333, 0.6667, 0.4099], ["N", 0.3333, 0.1667, 0.4099], ["N", 0.5, 0.5, 0.4099], ["N", 0.6667, 0.8333, 0.4099], ["N", 0.5, 0.0, 0.4099], ["N", 0.6667, 0.3333, 0.4099], ["N", 0.8333, 0.6667, 0.4099], ["N", 0.8333, 0.1667, 0.4099], ["Ga", 0.0, 0.5, 0.369], ["Ga", 0.1667, 0.8333, 0.369], ["Ga", 0.0, 0.0, 0.369], ["Ga", 0.1667, 0.3333, 0.369], ["Ga", 0.3333, 0.6667, 0.369], ["Ga", 0.3333, 0.1667, 0.369], ["Ga", 0.5, 0.5, 0.369], ["Ga", 0.6667, 0.8333, 0.369], ["Ga", 0.5, 0.0, 0.369], ["Ga", 0.6667, 0.3333, 0.369], ["Ga", 0.8333, 0.6667, 0.369], ["Ga", 0.8333, 0.1667, 0.369], ["N", 0.1667, 0.6667, 0.3556], ["N", 0.3333, 1.0, 0.3556], ["N", 0.1667, 0.1667, 0.3556], ["N", 0.3333, 0.5, 0.3556], ["N", 0.5, 0.8333, 0.3556], ["N", 0.5, 0.3333, 0.3556], ["N", 0.6667, 0.6667, 0.3556], ["N", 0.8333, 1.0, 0.3556], ["N", 0.6667, 0.1667, 0.3556], ["N", 0.8333, 0.5, 0.3556], ["N", 0.0, 0.8333, 0.3556], ["N", 1.0, 0.3333, 0.3556], ["H", 0.3333, 1.0, 0.3343], ["H", 0.1667, 0.1667, 0.3343], ["H", 0.3333, 0.5, 0.3343], ["H", 0.5, 0.8333, 0.3343], ["H", 0.6667, 0.6667, 0.3343], ["H", 0.6667, 0.1667, 0.3343], ["H", 0.8333, 0.5, 0.3343], ["H", 0.0, 0.8333, 0.3343], ["H", 1.0, 0.3333, 0.3343], ["Ga", 0.0062, 0.5173, 0.9998], ["Ga", 0.1513, 0.8102, 0.0], ["Ga", 0.9953, 0.9949, 0.9993], ["Ga", 0.1663, 0.3341, 0.0008], ["Ga", 0.3369, 0.6619, 0.0022], ["Ga", 0.3373, 0.1632, 0.9993], ["Ga", 0.5013, 0.4999, 0.0018], ["Ga", 0.669, 0.8296, 0.9998], ["Ga", 0.4988, 0.9937, 0.0001], ["Ga", 0.664, 0.3337, 0.0028], ["Ga", 0.8508, 0.6628, 0.9961], ["Ga", 0.8252, 0.1677, 0.9984], ["N", 0.1784, 0.6647, 0.0164], ["N", 0.326, 0.9886, 0.011], ["N", 0.1662, 0.163, 0.0108], ["N", 0.333, 0.4951, 0.0156], ["N", 0.5038, 0.83, 0.0133], ["N", 0.495, 0.3302, 0.0145], ["N", 0.6718, 0.6645, 0.0128], ["N", 0.8331, 0.0045, 0.0124], ["N", 0.6602, 0.1642, 0.014], ["N", 0.8305, 0.4954, 0.0143], ["N", 0.9989, 0.835, 0.014], ["N", 0.9965, 0.3365, 0.0106], ["Ga", 0.1682, 0.6666, 0.0555], ["Ga", 0.3317, 0.9975, 0.0531], ["Ga", 0.1666, 0.1657, 0.0533], ["Ga", 0.3335, 0.4998, 0.0551], ["Ga", 0.5007, 0.8326, 0.0541], ["Ga", 0.499, 0.3334, 0.0547], ["Ga", 0.6683, 0.6666, 0.0533], ["Ga", 0.8332, 0.0007, 0.0535], ["Ga", 0.6661, 0.1663, 0.0544], ["Ga", 0.8333, 0.501, 0.0544], ["Ga", 0.9989, 0.8328, 0.054], ["Ga", 0.9989, 0.3344, 0.053], ["N", 0.0, 0.5, 0.0676], ["N", 0.1667, 0.8333, 0.0676], ["N", 0.0, 0.0, 0.0676], ["N", 0.1667, 0.3333, 0.0676], ["N", 0.3333, 0.6667, 0.0676], ["N", 0.3333, 0.1667, 0.0676], ["N", 0.5, 0.5, 0.0676], ["N", 0.6667, 0.8333, 0.0676], ["N", 0.5, 0.0, 0.0676], ["N", 0.6667, 0.3333, 0.0676], ["N", 0.8333, 0.6667, 0.0676], ["N", 0.8333, 0.1667, 0.0676], ["Ga", 0.0, 0.5, 0.1085], ["Ga", 0.1667, 0.8333, 0.1085], ["Ga", 0.0, 0.0, 0.1085], ["Ga", 0.1667, 0.3333, 0.1085], ["Ga", 0.3333, 0.6667, 0.1085], ["Ga", 0.3333, 0.1667, 0.1085], ["Ga", 0.5, 0.5, 0.1085], ["Ga", 0.6667, 0.8333, 0.1085], ["Ga", 0.5, 0.0, 0.1085], ["Ga", 0.6667, 0.3333, 0.1085], ["Ga", 0.8333, 0.6667, 0.1085], ["Ga", 0.8333, 0.1667, 0.1085], ["N", 0.1667, 0.6667, 0.1218], ["N", 0.3333, 1.0, 0.1218], ["N", 0.1667, 0.1667, 0.1218], ["N", 0.3333, 0.5, 0.1218], ["N", 0.5, 0.8333, 0.1218], ["N", 0.5, 0.3333, 0.1218], ["N", 0.6667, 0.6667, 0.1218], ["N", 0.8333, 1.0, 0.1218], ["N", 0.6667, 0.1667, 0.1218], ["N", 0.8333, 0.5, 0.1218], ["N", 0.0, 0.8333, 0.1218], ["N", 1.0, 0.3333, 0.1218], ["Ga", 0.1667, 0.6667, 0.1627], ["Ga", 0.3333, 1.0, 0.1627], ["Ga", 0.1667, 0.1667, 0.1627], ["Ga", 0.3333, 0.5, 0.1627], ["Ga", 0.5, 0.8333, 0.1627], ["Ga", 0.5, 0.3333, 0.1627], ["Ga", 0.6667, 0.6667, 0.1627], ["Ga", 0.8333, 1.0, 0.1627], ["Ga", 0.6667, 0.1667, 0.1627], ["Ga", 0.8333, 0.5, 0.1627], ["Ga", 0.0, 0.8333, 0.1627], ["Ga", 1.0, 0.3333, 0.1627], ["N", 0.0, 0.5, 0.1761], ["N", 0.1667, 0.8333, 0.1761], ["N", 0.0, 0.0, 0.1761], ["N", 0.1667, 0.3333, 0.1761], ["N", 0.3333, 0.6667, 0.1761], ["N", 0.3333, 0.1667, 0.1761], ["N", 0.5, 0.5, 0.1761], ["N", 0.6667, 0.8333, 0.1761], ["N", 0.5, 0.0, 0.1761], ["N", 0.6667, 0.3333, 0.1761], ["N", 0.8333, 0.6667, 0.1761], ["N", 0.8333, 0.1667, 0.1761], ["Ga", 0.0, 0.5, 0.2169], ["Ga", 0.1667, 0.8333, 0.2169], ["Ga", 0.0, 0.0, 0.2169], ["Ga", 0.1667, 0.3333, 0.2169], ["Ga", 0.3333, 0.6667, 0.2169], ["Ga", 0.3333, 0.1667, 0.2169], ["Ga", 0.5, 0.5, 0.2169], ["Ga", 0.6667, 0.8333, 0.2169], ["Ga", 0.5, 0.0, 0.2169], ["Ga", 0.6667, 0.3333, 0.2169], ["Ga", 0.8333, 0.6667, 0.2169], ["Ga", 0.8333, 0.1667, 0.2169], ["N", 0.1667, 0.6667, 0.2303], ["N", 0.3333, 1.0, 0.2303], ["N", 0.1667, 0.1667, 0.2303], ["N", 0.3333, 0.5, 0.2303], ["N", 0.5, 0.8333, 0.2303], ["N", 0.5, 0.3333, 0.2303], ["N", 0.6667, 0.6667, 0.2303], ["N", 0.8333, 1.0, 0.2303], ["N", 0.6667, 0.1667, 0.2303], ["N", 0.8333, 0.5, 0.2303], ["N", 0.0, 0.8333, 0.2303], ["N", 1.0, 0.3333, 0.2303], ["H", 0.3333, 1.0, 0.2516], ["H", 0.1667, 0.1667, 0.2516], ["H", 0.3333, 0.5, 0.2516], ["H", 0.5, 0.8333, 0.2516], ["H", 0.6667, 0.6667, 0.2516], ["H", 0.6667, 0.1667, 0.2516], ["H", 0.8333, 0.5, 0.2516], ["H", 0.0, 0.8333, 0.2516], ["H", 1.0, 0.3333, 0.2516], ["O", 0.1105, 0.11, 0.7314], ["O", 0.0073, 0.5684, 0.6204], ["O", 0.2793, 0.3102, 0.8823], ["O", 0.6107, 0.9531, 0.8391], ["Ti", 0.0349, 0.6877, 0.648], ["P", 0.687, 0.1775, 0.715], ["O", 0.9935, 0.935, 0.7689], ["O", 0.4182, 0.2883, 0.8088], ["Ti", 0.9659, 0.948, 0.6517], ["O", 0.9973, 0.6802, 0.8392], ["O", 0.383, 0.0246, 0.665], ["Ti", 0.8852, 0.1875, 0.6625], ["O", 0.7259, 0.8532, 0.8746], ["O", 0.2608, 0.6486, 0.8371], ["O", 0.6434, 0.7042, 0.6698], ["O", 0.001, 0.3824, 0.6715], ["Ti", 0.3067, 0.6303, 0.7507], ["P", 0.7226, 0.4697, 0.6412], ["P", 0.2663, 0.5421, 0.8179], ["Ti", 0.808, 0.6329, 0.8342], ["O", 0.2214, 0.6408, 0.7178], ["O", 0.1939, 0.3645, 0.9626], ["O", 0.5176, 0.429, 0.8655], ["O", 0.3986, 0.1733, 0.9617], ["O", 0.7918, 0.2465, 0.7367], ["O", 0.8669, 0.6587, 0.7929], ["O", 0.655, 0.8239, 0.6235], ["O", 0.528, 0.9799, 0.9627], ["Ti", 0.7816, 0.9326, 0.8379], ["P", 0.4251, 0.9641, 0.7432], ["O", 0.1035, 0.4409, 0.8087], ["O", 0.563, 0.0258, 0.7255], ["O", 0.3369, 0.6523, 0.6224], ["O", 0.9591, 0.9471, 0.9606], ["O", 0.0342, 0.1567, 0.6757], ["O", 0.0456, 0.7294, 0.7431], ["O", 0.5241, 0.8484, 0.6642], ["P", 0.1021, 0.0872, 0.7635], ["O", 0.4758, 0.4505, 0.7687], ["O", 0.1193, 0.49, 0.7584], ["O", 0.1703, 0.3777, 0.7103], ["O", 0.7934, 0.0093, 0.8002], ["O", 0.4351, 0.5877, 0.7346], ["O", 0.487, 0.9663, 0.6202], ["P", 0.322, 0.5103, 0.6327], ["O", 0.5104, 0.3444, 0.9224], ["Ti", 0.3577, 0.3192, 0.8503], ["P", 0.4796, 0.4783, 0.7372], ["P", 0.6481, 0.825, 0.6558], ["O", 0.4592, 0.4975, 0.9638], ["O", 0.85, 0.1864, 0.6271], ["O", 0.3175, 0.1146, 0.8451], ["O", 0.5662, 0.1493, 0.8189], ["O", 0.8008, 0.682, 0.9596], ["Ti", 0.1434, 0.7656, 0.7116], ["O", 0.3819, 0.9207, 0.8195], ["O", 0.3377, 0.1603, 0.6269], ["O", 0.8464, 0.5338, 0.6607], ["O", 0.672, 0.0113, 0.9181], ["Ti", 0.1641, 0.5107, 0.6848], ["O", 0.9579, 0.0867, 0.84], ["O", 0.3319, 0.4945, 0.9211], ["O", 0.3077, 0.941, 0.7233], ["O", 0.3782, 0.34, 0.7221], ["P", 0.051, 0.5058, 0.7846], ["O", 0.6952, 0.3371, 0.6252], ["O", 0.4032, 0.8236, 0.7543], ["P", 0.3266, 0.0293, 0.8713], ["O", 0.7184, 0.569, 0.6193], ["P", 0.7324, 0.7408, 0.8915], ["Ti", 0.4464, 0.4385, 0.9019], ["O", 0.0226, 0.6631, 0.9762], ["O", 0.307, 0.446, 0.8314], ["O", 0.6516, 0.3673, 0.965], ["O", 0.1851, 0.3862, 0.6218], ["O", 0.3206, 0.0834, 0.8985], ["O", 0.5915, 0.1782, 0.9307], ["O", 0.4469, 0.4979, 0.6235], ["Ti", 0.1751, 0.7675, 0.8325], ["O", 0.7579, 0.4398, 0.8358], ["O", 0.4407, 0.0556, 0.7681], ["O", 0.0034, 0.0455, 0.6217], ["O", 0.3427, 0.6049, 0.7903], ["O", 0.7812, 0.1699, 0.9608], ["O", 0.7318, 0.1502, 0.6866], ["Ti", 0.3428, 0.0721, 0.8012], ["O", 0.3248, 0.6289, 0.9634], ["O", 0.221, 0.8748, 0.8648], ["O", 0.8302, 0.8227, 0.9173], ["O", 0.6358, 0.3613, 0.7822], ["P", 0.5456, 0.4137, 0.7947], ["O", 0.1528, 0.011, 0.6634], ["Ti", 0.5301, 0.3561, 0.6953], ["O", 0.599, 0.2516, 0.7078], ["P", 0.5188, 0.0132, 0.8359], ["O", 0.796, 0.9621, 0.6634], ["O", 0.1171, 0.6622, 0.7918], ["O", 0.8472, 0.2504, 0.8237], ["P", 0.306, 0.1016, 0.6563], ["O", 0.169, 0.9051, 0.8053], ["O", 0.9488, 0.7925, 0.6361], ["P", 0.8204, 0.8223, 0.9505], ["Ti", 0.0189, 0.7794, 0.7783], ["O", 0.1912, 0.6838, 0.6691], ["O", 0.031, 0.7665, 0.687], ["O", 0.0692, 0.1897, 0.7781], ["P", 0.6492, 0.0747, 0.9427], ["O", 0.8968, 0.4258, 0.7831], ["O", 0.8055, 0.7954, 0.827], ["O", 0.6139, 0.5132, 0.7218], ["O", 0.6094, 0.5405, 0.8128], ["P", 0.5348, 0.2639, 0.9459], ["Ti", 0.7479, 0.3236, 0.8108], ["Ti", 0.939, 0.1652, 0.8086], ["O", 0.594, 0.4209, 0.6613], ["P", 0.3271, 0.4984, 0.953], ["O", 0.2466, 0.1157, 0.7736], ["Ti", 0.1763, 0.2302, 0.7011], ["Ti", 0.377, 0.8642, 0.6461], ["O", 0.3458, 0.2252, 0.6782], ["O", 0.7953, 0.6693, 0.874], ["O", 0.4768, 0.0392, 0.8658], ["O", 0.2077, 0.8305, 0.6259], ["O", 0.3105, 0.5075, 0.6647], ["O", 0.697, 0.8374, 0.9607], ["O", 0.592, 0.6317, 0.9034]]}, "definitions": "The barrier for holes is the channel's valence edge less the insulator's, and that for electrons is the insulator's conduction edge less the channel's. By our own rule, the glass's valence edge passes over one filled level for every 20 anions, which in oxides usually puts it 0.2 to 0.7 eV under the highest, and with nitrogen can put it further. Its conduction edge passes over up to as many empty levels that are spread over fewer than ten atoms.", "run_times": ["r²SCAN and HSE06 on the channel's crystal (4 atoms): 11 s on 16 vCPUs (Intel Xeon).", "melt, quench and vibrations of the glass with PET-MAD, 6 runs (104 atoms): 1,196 to 1,385 s each on 4 vCPUs (Intel Xeon).", "r²SCAN relaxation of the glass in the DFT code, 6 runs (104 atoms): 151 to 1,055 s each on 16 vCPUs (AMD EPYC, Intel Xeon).", "levels of the glass in the DFT code, once with HSE06 and twice with dielectric-dependent PBE0, 6 runs (104 atoms): 420 to 605 s each on 16 vCPUs (AMD EPYC, Intel Xeon).", "melt and quench of the insulator on the channel with PET-MAD, 10 runs (294 atoms): 1,261 to 2,112 s each on 16 vCPUs (AMD EPYC).", "r²SCAN relaxation of the stack in the DFT code, 10 runs (384 atoms): 366 to 934 s each on 16 vCPUs (AMD EPYC, Intel Xeon)."]}